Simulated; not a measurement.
{"formula": "Ca2Ga6Al", "space_group": "P-3m1", "property": "electric field gradients and quadrupole couplings", "method": {"name": "r²SCAN", "program": "dft", "known_error": "In our tests on 74 crystals, 83 quadrupole couplings of various elements lay typically 10% from the measured ones, and within 25% four times in five, though small ones can be far off."}, "notes": ["The gradients are for atoms at rest. Vzz is the tensor's principal value of largest size. A coupling is the size of eQVzz/h, for the isotope's tabulated quadrupole moment Q (Stone, IAEA, INDC(NDS)-0833, 2021)."], "caution": "Some of these results are doubtful; see the notes after them.", "structure": {"cell": {"a": 5.881, "c": 5.866}, "sites": [["Ca", "2d", "1/3", "2/3", 0.1391], ["Ga", "6i", 0.1778, 0.8222, 0.6626], ["Al", "1a", 0, 0, 0]], "relaxed_in": "r²SCAN", "starting_structure": "a calculated one from the Alexandria database"}, "values": {"sites": {"Ca": {"Vzz_1e21_V_per_m2": 0.74, "asymmetry": 0.0, "isotope": "43Ca", "quadrupole_coupling_size_MHz": 0.735, "highest_NQR_line_MHz": 0.157}, "Ga": {"Vzz_1e21_V_per_m2": -4.85, "asymmetry": 0.74, "isotope": "69Ga", "quadrupole_coupling_size_MHz": 20.1, "highest_NQR_line_MHz": 10.9}, "Al": {"Vzz_1e21_V_per_m2": -0.89, "asymmetry": 0.0, "Vzz_axis": "along c", "isotope": "27Al", "quadrupole_coupling_size_MHz": 3.15, "highest_NQR_line_MHz": 0.946}}}, "ground_state": {"method": "r²SCAN", "program": "dft", "energy_above_hull_meV_per_atom": 45, "magnetic_order": "none"}, "notes_on_the_results": {"notes": ["By Löwdin's projections, Al's p orbital along the axis of Vzz holds 0.70 electrons, and the two across it 0.73 each on average. These counts move charge from anions to cations, so they compare only between sites with like neighbours, and to about 0.03 electron. In our tests an imbalance of under 0.2 electron followed the gradient poorly.", "At Ca and Ga, a coarser mesh of k-points may change the gradient by up to a quarter, or by 0.04 × 10²¹ V/m² where it is small."]}, "run_times": {"this_property": ["r²SCAN single point with electric field gradients, 2 runs (9 atoms): 9 s (1,152 k-points) and 16 s (2,688 k-points) on 16 vCPUs (AMD EPYC).", "r²SCAN single point (9 atoms, 675 k-points): 20 s on 4 vCPUs (AMD EPYC).", "Together these used 8.0 vCPU-minutes."]}}